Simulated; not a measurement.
{"formula": "AlCrV2O6", "space_group": "R3", "property": "lattice thermal conductivity", "of": {"temperature_K": 300}, "method": {"name": "the phonons' Boltzmann equation with three-phonon, four-phonon and isotope scattering but none by spins, and wave-like tunnelling between branches, on forces from r²SCAN+U", "program": "The DFT code, phono3py 4.13 and FourPhonon 1.3, with our own scripts for the force constants", "known_error": "Our test against measurement left out runs that failed such a check."}, "notes": ["The forces are those of the ferrimagnetic state that was calculated, at 0 K. Heat that the spins carry is left out, and so is their scattering of phonons. That scattering would lower the lattice's part, above all where the spins are disordered. In our test at 300 K, MnF₂, MnO and MnTe, and NiO and Fe₂O₃ with a U, came out at 0.7 to 1.4 times their measured conductivities, but Cr₂O₃ at 3.4 times.", "The crystal is taken as perfectly ordered, and any mixing of its elements on one kind of site, as in a solid solution, would usually lower the conductivity, and greatly if their masses differ widely.", "An element's sites are numbered in the order in which the structure lists them.", "Wavevectors q are in the reciprocal axes of the conventional cell.", "The remaining notes are on the crystal's structure and ground state.", "In our tests on oxides, the gap in r²SCAN with a U missed measured ones by 0.5 eV on average, and was about as often too wide as too narrow.", "r²SCAN+U can choose the wrong magnetic order, or give one to a crystal that really has none."], "caution": "Some of these results are doubtful; see the notes after them.", "structure": {"cell": {"a": 4.967, "c": 13.514}, "sites": [["Al", "3a", 0, 0, 0], ["Cr", "3a", 0, 0, 0.4971], ["V", "3a", 0, 0, 0.2954], ["V", "3a", 0, 0, 0.7969], ["O", "9b", 0.0333, 0.6871, 0.0651], ["O", "9b", 0.0413, 0.3627, 0.5688]], "relaxed_in": "r²SCAN+U (U = 1 eV on Cr and 1 eV on V)", "starting_structure": "a calculated one from the Alexandria database"}, "values": {"conductivity_W_per_m_K": null}, "ground_state": {"method": "r²SCAN+U", "program": "dft", "energy_above_hull_meV_per_atom": 27, "magnetic_order": "ferrimagnetic"}, "notes_on_the_results": {"notes": ["The conductivity isn't settled, since the fitted force constants miss the cubic forces by 30.4%, where the limit is 25%. That is a failure of the fit, which in a magnet or a metal can come of the electrons changing their state as the atoms move.", "The solution itself came to 12.9 W/(m K), as a mean over directions. That and the figures below may be far off, and count as no values. The force constants were fitted to the forces in 142 randomly displaced supercells, with Born charges found by perturbation theory with PBEsol+U, on the crystal as relaxed in that, with a U of 2.8 eV on Cr and 2.4 eV on V.", "By direction, the solution came to 12.9 W/(m K) in the plane of a and b, and 13.0 along c.", "The heat capacity is 3.10 MJ/(m³ K). In displacements as large as classical thermal motion's, the cubic forces are 15% of the harmonic ones. The strongest bonds set that figure, which says little of a loosely held atom. Over all the modes, most of which carry little heat, the phonons' widths are on average 1.3% of their frequencies. Four-phonon collisions make 2% of the scattering of those that carry the heat.", "Half of the heat is carried by phonons below 108 cm⁻¹, and nine tenths below 234, in a spectrum that reaches 710. Half is carried by free paths of over 38 nm, in modes that hold 0.94% of the heat capacity. Half is carried by phonons that are faster than 4.5 km/s, and half by those that live longer than 7.5 ps. These medians follow whichever modes still carry the heat, so more scattering can raise them.", "By frequency, in steps of 50 cm⁻¹ from zero, the shares of the heat are 9, 38, 25, 14, 6 and 4%, with 5% above 300. By branch, counted from the lowest at each wavevector, the first 6 carry 21, 32, 32, 4, 1 and 2%, and the other 24 together 8%.", "These are the 8 modes with the largest shares of the heat on this mesh of 1,089 wavevectors, each with its number of equivalent wavevectors, its frequency, speed and lifetime, and their joint share: branch 3 at q = (1/11, 0, 0), ×6, 63 cm⁻¹, 8.8 km/s, 32 ps, 7.5%; branch 3 at q = (0, 0, 1/3), ×2, 71 cm⁻¹, 8.5 km/s, 44 ps, 4.4%; branch 2 at q = (1/11, 0, 0), ×6, 35 cm⁻¹, 4.9 km/s, 52 ps, 3.8%; branch 3 at q = (1/11, 0, 1/3), ×6, 93 cm⁻¹, 8.3 km/s, 13 ps, 2.8%; branch 2 at q = (0, 1/11, 1/3), ×6, 54 cm⁻¹, 4.9 km/s, 38 ps, 2.8%; branch 3 at q = (0, 1/11, 1/3), ×6, 94 cm⁻¹, 8.3 km/s, 10 ps, 2.2%; branch 3 at q = (1/11, 1/11, 0), ×6, 108 cm⁻¹, 8.6 km/s, 11 ps, 2.0%; branch 2 at q = (1/11, 0, 1/3), ×6, 53 cm⁻¹, 4.8 km/s, 28 ps, 2.0%. The modes nearest Γ also stand for the longer waves that the mesh misses, so their shares, and those of the lowest frequencies, depend on the mesh.", "It would be 2% higher without four-phonon scattering, the same with one isotope of each element, and the same by relaxation times, which treat every collision as resisting the flow. Tunnelling between modes gives 3% of it, or 0.40 W/(m K), which is left out of the shares of the heat above. Our own correction for the longest sound waves, which phono3py's mesh samples poorly, gives 13% of the conductivity. In grains of 100 nm, whose walls scatter every phonon, it is 8.41 W/(m K), or 65% as much. That includes 0.41 W/(m K) of tunnelling, which was calculated again with the walls' scattering added to the modes' widths. Of the heat in those grains, tunnelling aside, half is carried below 136 cm⁻¹ and nine tenths below 279, and the lowest three branches carry 78%. With tunnelling, the conductivity within such a grain is 8.49 W/(m K) along a, 8.49 along b and 8.24 along c. Tunnelling isn't calculated again for the mean values without four-phonon scattering and with one isotope of each element, but is held at 0.40 W/(m K).", "By the fitted force constants, the lowest optical mode at Γ is 239 cm⁻¹, moving the atoms mostly along c, with 66% of its kinetic energy on V (39% on V2 and 27% on V1), 18% on Cr and 13% on Al; and the lowest mode of the waves that double the cell, at q = (0, 0, 3/2), is 153 cm⁻¹, moving the atoms mostly perpendicular to c, with 37% of its kinetic energy on V (36% on V2), 30% on O (16% on O1 and 14% on O2) and 28% on Cr. A mode can be low because its atoms are heavy, so these shares needn't show which atom is held most loosely.", "A separate calculation of its harmonic spectrum, by frozen waves, found no imaginary mode at its own wavevectors."]}, "run_times": {"this_property": ["Drawing of randomly displaced supercells: 2 s on 4 vCPUs (AMD EPYC).", "r²SCAN+U single point, 146 runs (spin-polarised): from 18 s (30 atoms, 18 k-points) to 6.2 min (50 atoms, 50 k-points) on 16 vCPUs, summing to 3.5 h.", "PBEsol+U single point, 5 runs (10 atoms, spin-polarised): from 7 s (4×4×4 k-mesh, light settings) to 21 s (432 k-points) on 4 vCPUs (AMD EPYC), summing to 52 s.", "PBEsol+U search for the lowest filling of the orbitals, 2 runs (10 atoms, 3×3×3 k-mesh, spin-polarised, light settings): 4 to 16 s each on 4 vCPUs (AMD EPYC).", "PBEsol+U relaxation (10 atoms, 98 k-points, spin-polarised, 5 steps): 14 s on 4 vCPUs (AMD EPYC).", "PBEsol+U single point with band energies (10 atoms, 432 k-points, bands at 139 k-points, spin-polarised): 12 s on 16 vCPUs (AMD EPYC).", "PBEsol+U single point with band energies, 2 runs (10 atoms, 432 k-points, spin-polarised): 16 s (bands at 7 k-points) and 21 s (bands at 22 k-points) on 4 vCPUs (AMD EPYC).", "PBEsol+U DFPT permittivity and Born charges with their ground state (10 atoms, 245 k-points, further k-points of its own for the field's response, spin-polarised): 32 s on 16 vCPUs (AMD EPYC).", "phono3py and FourPhonon, phonon Boltzmann transport with three-phonon scattering and randomly sampled four-phonon processes, after a fit of force constants to given forces (10 atoms, 1,089 three-phonon q-points): 5.2 min on 16 vCPUs (AMD EPYC).", "Together these used 58 vCPU-hours."]}}